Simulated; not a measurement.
{"formula": "ScAsS3", "space_group": "Pnma", "property": "point defect", "of": {"defect": "As on S's site", "site": ["S", "4c", 0.304, 0.25, 0.2062]}, "method": {"name": "DD-RSH-CAM supercell at one k-point, with the atoms held where r²SCAN+rVV10 left them after a search in PBEsol, and corrected for its size", "program": "VASP 6.6.1, with our DFT code for the band gap and the permittivities, and pydefect 0.10.1 for the correction"}, "notes": ["Only the nearest neighbours are listed, so longer bonds may be left out."], "caution": "Some of these results are doubtful; see the notes after them.", "structure": {"cell": {"a": 9.532, "b": 3.614, "c": 12.889}, "sites": [["Sc", "4c", 0.1503, 0.25, 0.0364], ["As", "4c", 0.0607, 0.25, 0.639], ["S", "4c", 0.1624, 0.25, 0.478], ["S", "4c", 0.304, 0.25, 0.2062], ["S", "4c", 0.4926, 0.25, 0.6183]], "relaxed_in": "r²SCAN+rVV10", "starting_structure": "a calculated one from the Alexandria database"}, "values": {"host_band_gap_eV": 1.81, "stable_charges": [1, 0, -1], "transition_levels": [{"charges": "+1/0", "above_valence_band_eV": 0.92, "below_conduction_band_eV": 0.89}, {"charges": "0/-1", "above_valence_band_eV": 1.21, "below_conduction_band_eV": 0.6}]}, "ground_state": {"method": "r²SCAN+rVV10", "program": "our DFT code", "energy_above_hull_meV_per_atom": 48, "magnetic_order": "none"}, "notes_on_the_results": {"notes": ["Charges from +1 to −1 were calculated, in a supercell of 60 atoms whose images lie 9.5 Å apart. There, at one mean-value k-point, away from Γ, VASP relaxed eleven defect structures with PBEsol, and then, with r²SCAN+rVV10, the best at each charge that the defect held. A relaxation stops, often at its first step in the second functional, once it is predicted to gain under 4 meV more in the first or 8 meV in the second, and that gain is counted. One that runs out of steps may have up to 50 meV left. The size correction (after Kumagai and Oba) uses a static permittivity of 14 to 21 by axis. Of three sites it is on the one that is lowest at a charge of −1, by 0.14 and 1.18 eV in PBEsol. Its other charges were started only there, and on another site its levels may differ.", "VASP then ran DD-RSH-CAM on three of the defect's structures and on the perfect cell, with the atoms held. Those are the states that were stable in r²SCAN or might become so, and the hybrid hasn't tested any other charge. The valence-band top is the perfect cell's highest level, moved by r²SCAN's step from its k-point to the true top, and the gap of 1.8 eV is DD-RSH-CAM's by our DFT code. DD-RSH-CAM's share of exact exchange falls from 100% at short range to 13% at long range, which is the inverse of the crystal's electronic permittivity, and is half way between at 0.4 Å.", "As the Fermi level rises through the gap, the defect's charge goes from +1 to 0, then −1. (+1/0) lies 0.92 eV above the valence-band top and 0.89 eV below the conduction-band bottom. (0/−1) lies 1.21 eV above the valence-band top and 0.60 eV below the conduction-band bottom.", "Counting from the valence-band top, the study from r²SCAN+rVV10's energies, in HSE06's gap of 1.6 eV, has (+1/0) at 0.68 eV; (0/−1) at 1.04 eV. That puts (+1/0) 0.91 eV and (0/−1) 0.55 eV below HSE06's conduction-band bottom.", "At a charge of −1, it has 2 As at 2.49 Å and 1 Sc at 2.68 Å, where S had 2 As at 2.38 Å and 1 Sc at 2.63 Å, and lies 0.4 Å off the site. At a charge of 0, with one unpaired electron and 58% of the atoms' spin on one As, it has 2 As at 2.53 Å and 1 Sc at 2.94 Å, where S had 2 As at 2.38 Å and 1 Sc at 2.63 Å, and lies 0.3 Å off the site. At a charge of +1, it has 1 S at 2.36 Å and 2 As at 2.51 to 2.85 Å, where S had 2 As at 2.38 Å and 1 Sc at 2.63 Å (of which 1 Sc is now 2.97 Å away), and lies 0.8 Å off the site.", "The remaining notes are on the crystal's structure and ground state.", "At its size, the gap in r²SCAN+rVV10 is typically 20 to 40% too narrow, by our tests, and can be under half the real one."], "on_the_method": {"known_error": "This sort of defect wasn't checked systematically, but donors' levels deeper than 0.1 eV were 0.4 eV from measured ones on average, and anion vacancies' 0.2 eV."}}, "run_times": {"this_property": ["Our DFT code, r²SCAN DFPT permittivity and Born charges with their ground state (20 atoms, 60 k-points, further k-points of its own for the field's response): 1.7 min on 16 vCPUs (AMD EPYC).", "Our DFT code, RPA@r²SCAN dielectric matrix at one q-point with its ground state (20 atoms, 3 k-points, 1,852 empty bands, 150 eV screening cutoff): 75 s on 16 vCPUs (AMD EPYC).", "Our DFT code, DD-RSH-CAM single point (20 atoms, 48 k-points): 2.1 min on 32 vCPUs (AMD EPYC).", "Our DFT code, DD-RSH-CAM's screened stand-in single point with band energies (20 atoms, 48 k-points, bands at 2 k-points): 2.0 min on 32 vCPUs (AMD EPYC).", "Our DFT code, r²SCAN single point, 2 runs (20 atoms): 14 s (20 k-points) and 29 s (84 k-points) on 4 vCPUs (AMD EPYC).", "Our DFT code, r²SCAN single point with band energies (20 atoms, 20 k-points, bands at 66 k-points): 11 s on 16 vCPUs (AMD EPYC).", "Our DFT code, r²SCAN single point with band energies, 5 runs (20 atoms): from 13 s (20 k-points, bands at 5 k-points) to 19 s (20 k-points, bands at 14 k-points) on 4 vCPUs (AMD EPYC), summing to 83 s.", "Our DFT code, HSE06 single point with band energies (20 atoms, 48 k-points, bands at 2 k-points): 2.0 min on 32 vCPUs (AMD EPYC).", "Our DFT code, r²SCAN DFPT Γ-point phonons, permittivity and Born charges with their ground state (20 atoms, 60 k-points, further k-points of its own for the field's response): 2.6 min on 16 vCPUs (AMD EPYC).", "pydefect, finite-size charge corrections, 12 runs: 2 to 3 s each on 4 vCPUs, summing to 28 s.", "Its runs, timed or not, include those on the perfect crystal, and the semilocal search for the defect's structures."]}}